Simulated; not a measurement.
{"formula": "SmMgIn", "space_group": "P-62m", "property": "barrier to an atom's migration", "of": {"atom": "In", "mechanism": "interstitial", "path": "the easiest that leads in all three directions"}, "method": {"name": "r²SCAN in a supercell, on paths from nudged elastic bands in the learned potential PET-OMat", "program": "Our DFT code, with UPET 0.3.1 and ASE 3.30 for the paths", "known_error": ""}, "notes": ["The barrier is the least energy, above the lowest form of one isolated interstitial, at which the hops that were found join into one network in three directions. The energy to make the interstitial, its binding to other defects, and zero-point motion are left out.", "The supercell has 54 atoms and repeats every 12.1 Å, with the crystal's lattice held. The interstitial is neutral, since the crystal is a metal.", "The potential's own figures and the hops' lengths come from structures that the learned potential PET-OMat relaxed and DFT didn't. The potential was trained on PBE.", "An element's sites are numbered in the order in which the structure lists them.", "The search follows a limited number of forms and hops, and can miss a lower path.", "Fixed settings of the search for hops, unless a run says otherwise: BFGS relaxes the defect's forms to 0.015 eV/Å or for 150 steps, whichever comes first. Each hop is first relaxed halfway along, in up to 5 of the roomiest ways past the atoms in between. Only hops that may bear on a barrier, and a few more, get a band, by one of those ways. Another way gets one only if its middle lies below that band's top, so a lower way can be missed. A band starts with 5 to 9 images between its ends, and has springs of 1 eV/Å² and the improved tangent. FIRE moves it to 0.3 eV/Å or for 25 steps, and then, with its top image climbing and looser limits for the others, to 0.04 eV/Å or for 80 steps. A band that passes a resting place is split there. A top image that hasn't settled is then moved on its own, by BFGS. A hop is given up if its ends relax to other places, if over 0.12 eV/Å is left on its top image, or if an atom jumps over 2.2 Å between images. In a larger cell BFGS relaxes each form and saddle to 0.01 eV/Å or for 110 steps, with a saddle kept from moving along its unstable mode, or along its band if none is found. It counts as lost there if its fastest atom's distance to one of its 4 nearest neighbours changes by over 0.3 Å. Any band still running 120 minutes into the search is stopped, and so is any relaxation at 180 minutes.", "Fixed settings of the denser bands in PET-OMat: up to 12 hops that still have no saddle, and may decide the easiest path or the barrier that was asked for, get such bands from two starts, and keep the lower. Those have 7 to 35 images between their ends, whatever number the run has set, and springs of 5 eV/Å². FIRE moves them whole for up to 250 steps, and only then do their top images climb, by BFGS. They are given up 220 minutes into the search, and in this potential the search's other two limits on time are 180 minutes longer than usual.", "Fixed settings of DFT's correction of a hop: it takes up to 10 quasi-Newton steps, which start from the potential's force constants and move no atom over 0.2 Å. They end once the next is predicted to change the energy by under 0.02 eV, or 0.06 after the last that is allowed, and that change is added. A saddle whose first forces reach 0.15 eV/Å (rms) is also tested by a step off it, if any step is left.", "The remaining notes are on the crystal's structure and ground state.", "Sm is calculated as trivalent, with its 4f electrons held in the core, so their moment and levels are left out. Its PAW file is pslibrary's, regenerated with an added f projector that was set by agreement with VASP."], "caution": "Some of these results are doubtful; see the notes after them.", "structure": {"cell": {"a": 7.62, "c": 4.721}, "sites": [["Sm", "3f", 0.4319, 0, 0], ["Mg", "3g", 0.7588, 0, 0.5], ["In", "1a", 0, 0, 0], ["In", "2d", "1/3", "2/3", 0.5]], "relaxed_in": "r²SCAN", "starting_structure": "a measured one from the Crystallography Open Database"}, "values": {"barrier_in_all_three_directions_eV": 1.15, "hops_calculated_in_DFT": [{"between": "form B and form D", "atoms_move_by_Å": [2.62, 2.44], "saddle_above_the_lowest_form_eV": 1.15}, {"between": "form B and form D", "atoms_move_by_Å": [2.62, 2.44], "saddle_above_the_lowest_form_eV": 1.15}, {"between": "form D and form D", "atoms_move_by_Å": [2.62, 2.62], "saddle_above_the_lowest_form_eV": 1.15}, {"between": "form B and form B", "atoms_move_by_Å": [2.44, 2.44], "saddle_above_the_lowest_form_eV": 1.16}, {"between": "form A and form B", "atoms_move_by_Å": [3.18, 2.44], "saddle_above_the_lowest_form_eV": 1.16}, {"between": "form B and form D", "length_Å": 3.5, "saddle_above_the_lowest_form_eV": 1.16}], "energy_above_the_lowest_form_eV": {"form A": 0.0, "form C": 0.1, "form B": 0.32, "form D": 0.47}, "neighbours_of_the_atom_that_moves_farthest": {"at_the_limiting_saddle": "1 In at 2.61 Å and 2 Mg at 2.72 to 2.83 Å", "nearest_other_atom_there": "Sm at 2.92 Å", "nearest_In_when_it_is_on_its_lattice_site": "11 at 4.40 to 4.99 Å"}, "by_the_learned_potential_alone": {"barrier_in_all_three_directions_without_size_correction_eV": 0.87, "energies_along_the_limiting_hop_without_size_correction_eV": [0.07, 0.22, 0.6, 0.88, 0.62, 0.26, 0.22], "limiting_hop_bows_by_Å": 0.2}}, "ground_state": {"method": "r²SCAN", "program": "our DFT code", "energy_above_hull_meV_per_atom": 0, "magnetic_order_without_4f_moments": "none"}, "notes_on_the_results": {"notes": ["As the potential relaxes it in this supercell, without DFT, the interstitial can rest in several forms. Form A is at (0.27, 0.27, 0.18), with 2 Mg at 2.68 to 3.07 Å, 3 In at 2.77 to 3.13 Å and 3 Sm at 2.93 to 3.11 Å (1 atom of Mg has moved 1.2 Å). Form B, which is 0.07 eV higher, is at (0.21, 0.30, 0.50), with 2 Mg at 2.70 to 3.04 Å and 3 In at 2.78 to 3.12 Å (1 atom of Mg has moved 2.1 Å). Form C, which is 0.20 eV higher, is a pair of In atoms 2.69 Å apart, in place of one on a site of In1. Form D, which is 0.22 eV higher, is at (0.00, 0.29, 0.50), with 2 Mg at 2.69 Å, 4 In at 2.82 to 3.16 Å and 2 Sm at 2.98 Å.", "The path also needs 2 other kinds of hop, with lower saddles, which this calculation left to the potential.", "The barrier isn't corrected for the strain between the defect and its periodic copies, which is often worth 0.1 eV. The potential's correction, from a cell of 324 atoms (20.4 Å), wasn't applied, since the potential misses r²SCAN's energy for a form or saddle here by over 0.2 eV. The potential's own barrier is about the same in both cells, at 0.87 and 0.83 eV.", "On the potential's interstitial and saddle, r²SCAN found forces of 0.08 eV/Å (rms). Relaxing them in r²SCAN moved atoms by up to 0.14 Å. That took 1 step for the interstitial and 1 step for the saddle.", "Of 40 candidate hops, the potential has a finished band for 31. The search dropped 9 of the 40 beforehand, for lying over about 5 eV halfway or for sliding to another resting place. With no correction for the cell's size, it has the limiting hop's top at 0.88 eV. The lowest hops that this calculation left to the potential are one from form A to form A, of 1.69 Å along c, with its top at 0.09 eV; one from form A to form C, in which 2 atoms move together, by 1.35 and 1.19 Å, at 0.19 eV; one from form B to form D, of 1.43 Å along a, at 0.22 eV.", "The easiest path, which crosses the crystal along c, takes 0.60 eV, by a calculation that rests partly on structures which only the potential relaxed.", "In the supercell the potential has 0.49 eV for the saddle that limits its own easiest path, and on the same structures, with no atom moved, a second potential, MACE-MPA-0, has 0.62 eV.", "The remaining notes are on the crystal's structure and ground state.", "Learned potentials relaxed some other structures of this formula and put them higher, and DFT didn't calculate them, so one may still be lower."]}, "run_times": {"this_property": ["The learned potential PET-OMat, relaxations and nudged elastic bands for an interstitial's hops, then single points of the smaller cell in MACE-MPA-0 (55 atoms, at least 31 paths, minima and saddles relaxed again with 325 atoms): 75 min on 16 vCPUs (AMD EPYC).", "The learned potential PET-OMat, finite-difference Hessian to precondition DFT's steps, 10 runs (55 atoms): 26 to 36 s each on 4 vCPUs (AMD EPYC), summing to 5.0 min.", "Our DFT code, r²SCAN single point, 20 runs (55 atoms, 50 k-points): 65 s to 4.0 min each on 16 vCPUs, summing to 36 min.", "Together these used 30 vCPU-hours."]}}